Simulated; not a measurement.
{"formula": "C16H10N2OS", "space_group": "P-1", "property": "relaxed structure and formation energy", "method": {"name": "r²SCAN+rVV10", "program": "dft", "known_error": "On molecular and organic crystals with hydrogen in our tests, none with a Hubbard U, it put 14 formation energies 0.1 eV per atom below their measured enthalpies, and made volumes 5% too small, on average. Its competing phases and elements may have used any of our builds. Put on one zero, their energies agreed within 0.13 meV per atom in nine of ten, but about one magnetic run in fifty ended in another state."}, "notes": ["The hull is built from a list of measured and predicted phases of these elements, in the same method. Most of those were relaxed by a learned potential and then loosely by DFT, which in a few left the potential's cell as it was.", "The formation energy leaves out zero-point energy, which matters with so much hydrogen.", "The cohesive energy is relative to free atoms, and not to free molecules.", "An organic compound can lie far above the hull and still keep, since its bonds change only over high barriers.", "The groups are judged by their atoms' distances, and leave out bonds to metals.", "A label such as C1 counts that element's sites, in the structure's order.", "The formation energy is relative to graphite, H₂ molecules, O₂ molecules, N₂ molecules and orthorhombic S₈.", "Our list of phases has no other structure of this formula, so none was compared."], "caution": "Some of these results are doubtful; see the notes after them.", "values": {"formation_energy_eV_per_atom": 0.071, "energy_above_hull_meV_per_atom": 316, "cohesive_energy_eV_per_atom": 5.34, "band_gap_eV": 1.81, "gap_is_direct": true, "least_direct_gap_eV": 1.81, "density_g_per_cm3": 1.46, "volume_Å3_per_atom": 10.53, "magnetic_order": "none", "covalent_groups_of_non_metals_per_formula_unit": {"C16H10N2OS": 1}, "dimensions_of_bonding": 0, "is_polar": false, "nearest_neighbours_Å": {"H–O": 0.98, "C–H": 1.08, "C–N": 1.16, "C–C": 1.37, "C–S": 1.75}, "neighbours": {"C1, C4, C9, C10, C12, C13, C14, C15 and C16": "1 H at 1.08 Å and 2 C at 1.39 to 1.40 Å (C–C–C 118 to 121°)", "C2, C3, C5 and C7": "3 C at 1.37 to 1.49 Å", "C6": "1 N at 1.29 Å, 1 C at 1.47 Å (N–C–C 126°) and 1 S at 1.76 Å", "C8": "2 C at 1.39 and 1.41 Å (122° apart) and 1 S at 1.75 Å", "C11": "1 N at 1.16 Å and 1 C at 1.41 Å (N–C–C 172°)", "H1, H2, H3, H4, H5, H6, H7, H8 and H9": "1 C at 1.08 Å", "H10": "1 O at 0.98 Å, facing 1 N at 1.93 Å (O–H···N 154°)", "O": "1 H at 0.98 Å and 1 N at 1.37 Å", "N1": "1 C at 1.29 Å and 1 O at 1.37 Å (C–N–O 110°)", "N2": "1 C at 1.16 Å", "S": "2 C at 1.75 and 1.76 Å (91° apart)"}, "lowest_mixture_of_other_formulas": [{"formula": "C", "share_of_atoms": 0.533}, {"formula": "(NH4)2S", "space_group": "Fm-3m", "share_of_atoms": 0.367, "formation_energy_eV_per_atom": -0.377, "structure_is_from": "OQMD"}, {"formula": "H2O", "space_group": "R-3", "share_of_atoms": 0.1, "formation_energy_eV_per_atom": -1.067, "structure_is_from": "the Materials Project"}], "energy_above_that_mixture_meV_per_atom": 316}, "structure": {"cell": {"a": 6.679, "b": 8.544, "c": 11.229, "alpha": 99.07, "beta": 92.99, "gamma": 90.78}, "sites": [["C", "2i", 0.0187, 0.2015, 0.4662], ["C", "2i", 0.02, 0.9914, 0.1848], ["C", "2i", 0.0302, 0.7736, 0.6516], ["C", "2i", 0.0758, 0.7121, 0.4382], ["C", "2i", 0.076, 0.1377, 0.2462], ["C", "2i", 0.1356, 0.9031, 0.0893], ["C", "2i", 0.1574, 0.1016, 0.7969], ["C", "2i", 0.1681, 0.2511, 0.8713], ["C", "2i", 0.1717, 0.6617, 0.6732], ["C", "2i", 0.2175, 0.6006, 0.4596], ["C", "2i", 0.244, 0.2244, 0.2185], ["C", "2i", 0.2655, 0.5759, 0.577], ["C", "2i", 0.3125, 0.0615, 0.719], ["C", "2i", 0.3249, 0.3584, 0.8686], ["C", "2i", 0.469, 0.1688, 0.7155], ["C", "2i", 0.4754, 0.316, 0.7895], ["H", "2i", 0.035, 0.7293, 0.3465], ["H", "2i", 0.1309, 0.1157, 0.4828], ["H", "2i", 0.2105, 0.6439, 0.7649], ["H", "2i", 0.2867, 0.53, 0.3846], ["H", "2i", 0.3123, 0.947, 0.6623], ["H", "2i", 0.3313, 0.4724, 0.9269], ["H", "2i", 0.3737, 0.4878, 0.5942], ["H", "2i", 0.4022, 0.6005, 0.2128], ["H", "2i", 0.4119, 0.863, 0.3452], ["H", "2i", 0.4939, 0.8852, 0.9383], ["O", "2i", 0.3677, 0.84, 0.9609], ["N", "2i", 0.2972, 0.9533, 0.0486], ["N", "2i", 0.3732, 0.3111, 0.2049], ["S", "2i", 0.0325, 0.7137, 0.0343]], "relaxed_in": "r²SCAN+rVV10", "before_relaxation": {"source": "a measured one from the Crystallography Open Database", "space_group": "P-1", "cell": {"a": 6.84, "b": 8.619, "c": 11.394, "alpha": 99.62, "beta": 92.49, "gamma": 91.05}, "sites": [["C", "2i", 0.0199, 0.2031, 0.4638], ["C", "2i", 0.0204, 0.99, 0.1846], ["C", "2i", 0.0296, 0.7766, 0.6512], ["C", "2i", 0.0729, 0.7121, 0.4406], ["C", "2i", 0.075, 0.1337, 0.2461], ["C", "2i", 0.1349, 0.9018, 0.0887], ["C", "2i", 0.1543, 0.1049, 0.7978], ["C", "2i", 0.1641, 0.2524, 0.8732], ["C", "2i", 0.1721, 0.6704, 0.6718], ["C", "2i", 0.2155, 0.6069, 0.4611], ["C", "2i", 0.2437, 0.2202, 0.2186], ["C", "2i", 0.2649, 0.5872, 0.5761], ["C", "2i", 0.3068, 0.0671, 0.7212], ["C", "2i", 0.317, 0.36, 0.8713], ["C", "2i", 0.46, 0.1748, 0.7188], ["C", "2i", 0.4648, 0.32, 0.7934], ["H", "2i", 0.0385, 0.7265, 0.3615], ["H", "2i", 0.1179, 0.1309, 0.4777], ["H", "2i", 0.2057, 0.6548, 0.7507], ["H", "2i", 0.2792, 0.5484, 0.3962], ["H", "2i", 0.3059, 0.9676, 0.6706], ["H", "2i", 0.3201, 0.4593, 0.9223], ["H", "2i", 0.3639, 0.5156, 0.59], ["H", "2i", 0.4296, 0.6077, 0.2091], ["H", "2i", 0.4378, 0.8513, 0.3343], ["H", "2i", 0.47, 0.877, 0.946], ["O", "2i", 0.3623, 0.8374, 0.9605], ["N", "2i", 0.2939, 0.9534, 0.0499], ["N", "2i", 0.3708, 0.3042, 0.2056], ["S", "2i", 0.034, 0.7138, 0.0329]]}}, "measured": ["Measured at 153 K: a = 6.840 Å, b = 8.619 Å, c = 11.394 Å, α = 99.62°, β = 92.49° and γ = 91.05° (Hayes et al., The Journal of organic chemistry, 2015; COD 4031314). The relaxed volume is 4.5% smaller. In the measured cell, the relaxed fractional coordinates put every atom but H within 0.10 Å of its measured place, and every H within 0.27 Å. A measured place of H is often rough, above all where it was found with X-rays, which hardly see H and put it too near the atom that it is bonded to."], "notes_on_the_results": {"notes": ["DFT reaches this structure both by itself and after a learned potential has taken the relaxation's first steps. No distortion of lower symmetry was looked for, except any that an order of spins or orbitals brings, so the crystal may be unstable against one.", "The strongest bonds, judged by their lengths, form separate C₁₆H₁₀ON₂S groups, and the shortest contact between those is H–N at 1.93 Å. Between atoms other than H it is O–N at 2.79 Å.", "No moments survive from a start with parallel spins.", "The band gap is direct, at the zone-boundary point k = (0.5, −0.5, 0). The conduction bands are as low at the zone-boundary point k = (0.5, 0.5, −0.5), to within 0.01 eV. Here k is in the reciprocal axes of the conventional cell.", "In our tests on crystals of molecules, so narrow a gap in r²SCAN+rVV10 was typically 25 to 40% narrower than HSE06's, which may itself be too narrow."]}, "run_times": {"relaxation_and_ground_state": ["The learned potential PET-MAD, first guess at the structure, which DFT may not use (60 atoms): 40 s on 4 vCPUs (AMD EPYC).", "r²SCAN+rVV10 single point, 2 runs (60 atoms, 18 k-points, spin-polarised): 10 s each on 16 vCPUs (AMD EPYC).", "r²SCAN+rVV10 relaxation, 5 runs (60 atoms): from 12 s (18 k-points, 2 steps) to 41 s (72 k-points, 2 steps) on 16 vCPUs, summing to 1.8 min.", "r²SCAN+rVV10 single point with band energies, 3 runs (60 atoms, 18 k-points): from 13 s (bands at 30 k-points) to 28 s (bands at 61 k-points) on 16 vCPUs, summing to 66 s.", "Together these used 54 vCPU-minutes."]}}